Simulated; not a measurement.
{"formula": "Mo2Rh9Pd", "space_group": "P4/mmm", "property": "optical response and colour of a metal", "method": {"name": "r²SCAN", "program": "dft", "known_error": "In our tests on 21 metals, its reflectance near 633 nm missed the measured one by 4 percentage points in the median, but by 19 to 28 in copper, TiN and AuAl₂, and in an earlier test by 38 in VN."}, "notes": ["The spectrum is that of independent particles, without local fields or spin–orbit coupling. The free electrons' damping isn't calculated, but taken as 0.1 eV. The transitions between bands are smeared by 0.1 eV, and their lifetimes, which would smooth peaks and dips, are left out.", "A reflectance is a flat surface's at normal incidence, and the colour is that of its mirror reflection in daylight. They and ε are means over polarisations. The film is free-standing and has that mean ε, and the sunlight is AM1.5G. The sphere is far smaller than the wavelength, and a value for a range is a mean over photon energy.", "The lowest plasmon is taken as the first energy at which ε₁ rises through zero with an ε₂ under 2, or under 5 if that zero is sharp. The strongest peak of energy loss can lie far higher. Over 8 eV ε₁ often grazes zero, so the plasmon can be many eV wide, and another zero could have counted. Its energy hasn't been tested against measurement."], "values": {"unscreened_plasma_energy_of_free_electrons_eV": 5.35, "least_unscreened_plasma_energy_over_polarisations_eV": 4.3, "polarisation_of_plasmon_and_onset": "across c", "lowest_plasmon_eV": 9.33, "interband_onset_eV": null, "reflectance_percent": {"450 nm": 74, "550 nm": 74, "633 nm": 76, "650 nm": 76}, "permittivity_at_633_nm": {"ε1": -26, "ε2": 45}, "interband_ε2": {"0.5 eV": 107, "0.75 eV": 117, "1 eV": 99, "1.25 eV": 83, "1.5 eV": 75, "2 eV": 44, "3 eV": 24, "5 eV": 5.6}, "plasmonic_quality_−ε1/ε2_at_633_nm": 0.56, "colour_CIELAB": {"L*": 89, "a*": 1, "b*": 0, "C*": 1}, "sunlight_absorbed_by_an_opaque_piece_percent": 24, "daylight_through_a_10_nm_film_percent": 8, "width_of_hyperbolic_range_eV": 0.0, "absorption_of_a_small_sphere_in_water_um2_per_um3": {"400 to 700 nm": 6.3, "700 to 1350 nm": 1.8}, "mean_interband_ε2_from_800_to_2500_nm": 96}, "structure": {"cell": {"a": 3.834, "c": 11.465}, "sites": [["Mo", "2g", 0, 0, 0.3277], ["Rh", "1c", 0.5, 0.5, 0], ["Rh", "2e", 0, 0.5, 0.5], ["Rh", "2h", 0.5, 0.5, 0.3356], ["Rh", "4i", 0, 0.5, 0.173], ["Pd", "1a", 0, 0, 0]], "relaxed_in": "r²SCAN", "starting_structure": "a calculated one from the Alexandria database"}, "ground_state": {"method": "r²SCAN", "program": "dft", "energy_above_hull_meV_per_atom": 23, "magnetic_order": "none"}, "notes_on_the_results": {"notes": ["The free electrons' plasma energy is 5.35 eV (5.8 across c and 4.3 along c). The plasmon is given for light polarised across c, where the crystal conducts best. With the transitions between bands, the lowest plasmon lies at 9.33 eV, where that polarisation's ε₁ rises through zero and ε₂, with the free electrons' part, is 1.3.", "For light polarised across c, the ε₂ of the transitions between bands is already over 1 at 0.3 eV, the lowest energy that is looked at, so no onset is given. A clear window, in which it stays under 1 just above the plasmon, is looked for only where the plasmon lies under 5 eV.", "At 633 nm, depending on the polarisation, it reflects 75% across c and 77% along c, a contrast of 2 points.", "The absorption of a small sphere of it in water has no strong, clear peak between 0.5 and 5 eV, but rises to 56 μm² per μm³ by 5 eV. The sphere's plasmon needs ε₁ near −3.5 and a small ε₂.", "From 0.54 eV to 1.08 eV, ε₁ is negative for one polarisation and positive for another. But to count as hyperbolic it has to be larger in size than ε₂ in both, and no such range is 0.05 eV wide. Within that stretch it comes nearest at 0.62 eV, where ε is −26 + 124i across c and 22 + 111i along c."]}, "run_times": {"this_property": ["r²SCAN single point with independent-particle optics (12 atoms, 384 k-points, 192-point k-mesh for the optics, 216 bands, k·p interpolation between the k-points): 4.2 min on 4 vCPUs (Intel Xeon)."]}}